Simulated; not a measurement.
{"formula": "Y4ZrN5", "space_group": "I4/m", "property": "plasma frequency and Fermi velocity", "method": {"name": "r²SCAN", "program": "The DFT code and BoltzTraP2 26.3.1", "known_error": "In our tests on 28 metals, its plasma frequencies missed the measured ones by 13% in the median and were mostly too high, most of all in the magnets Fe and FeSn, at 1.7 and 2.6 times the measured."}, "notes": ["BoltzTraP2 interpolated the bands from 201 irreducible k-points. The sums over the Fermi surface are at 300 K, without spin–orbit coupling. The plasma frequency is Drude's, unscreened. All electrons are taken to have one mean free path λ, which isn't calculated. Correlations that make electrons heavier are left out."], "values": {"plasma_frequency_eV": 3.94, "rms_fermi_velocity_1e5_m_per_s": 7.55, "resistivity_times_mean_free_path_1e-16_ohm_m2": 24.3, "lowest_plasma_frequency_eV": 3.8, "highest_plasma_frequency_eV": 4.2, "resistivity_times_mean_free_path_along_best_axis_1e-16_ohm_m2": 21.5, "resistivity_times_mean_free_path_along_worst_axis_1e-16_ohm_m2": 26.1}, "structure": {"cell": {"a": 7.617, "c": 4.824}, "sites": [["Y", "8h", 0.2008, 0.3996, 0], ["Zr", "2a", 0, 0, 0], ["N", "2b", 0, 0, 0.5], ["N", "8h", 0.0953, 0.7132, 0]], "relaxed_in": "r²SCAN", "starting_structure": "a calculated one from the Alexandria database"}, "ground_state": {"method": "r²SCAN", "program": "dft", "energy_above_hull_meV_per_atom": 9, "magnetic_order": "none"}, "notes_on_the_results": {"notes": ["The plasma frequency is 3.80 eV in the ab plane and 4.20 along c, with a root mean square of 3.94.", "The resistivity times λ is 26.1 × 10⁻¹⁶ Ω m² in the ab plane and 21.5 along c, with a harmonic mean of 24.3."]}, "run_times": {"this_property": ["r²SCAN single point with band energies (10 atoms, 320 k-points, bands at 75 k-points): 12 s on 4 vCPUs (AMD EPYC).", "r²SCAN single point with band energies, 2 runs (10 atoms, 320 k-points): 8 s (bands at 320 k-points) and 11 s (bands at 201 k-points) on 16 vCPUs (AMD EPYC).", "BoltzTraP2, band interpolation and Boltzmann transport, 2 runs (10 atoms, 5 bands): 6 s (75 irreducible k-points) and 6 s (201 irreducible k-points) on 4 vCPUs (Intel Xeon).", "Together these used 6.7 vCPU-minutes."]}}